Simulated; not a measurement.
{"formula": "Ca2Zn2Ge", "space_group": "C2/m", "property": "optical response and colour of a metal", "method": {"name": "r²SCAN", "program": "dft", "known_error": "In our tests on 21 metals, its reflectance near 633 nm missed the measured one by 4 percentage points in the median, but by 19 to 28 in copper, TiN and AuAl₂, and in an earlier test by 38 in VN."}, "notes": ["The spectrum is that of independent particles, without local fields or spin–orbit coupling. The free electrons' damping isn't calculated, but taken as 0.1 eV. The transitions between bands are smeared by 0.1 eV, and their lifetimes, which would smooth peaks and dips, are left out.", "A reflectance is a flat surface's at normal incidence, and the colour is that of its mirror reflection in daylight. They and ε are means over polarisations. The film is free-standing and has that mean ε, and the sunlight is AM1.5G. The sphere is far smaller than the wavelength, and a value for a range is a mean over photon energy.", "The lowest plasmon is taken as the first energy at which ε₁ rises through zero with an ε₂ under 2, or under 5 if that zero is sharp. The strongest peak of energy loss can lie far higher. Over 8 eV ε₁ often grazes zero, so the plasmon can be many eV wide, and another zero could have counted. Its energy hasn't been tested against measurement."], "structure": {"cell": {"a": 12.407, "b": 4.24, "c": 9.152, "beta": 108.36}, "sites": [["Ca", "4i", 0.1156, 0, 0.4006], ["Ca", "4i", 0.1432, 0, 0.0008], ["Zn", "4i", 0.3803, 0, 0.296], ["Zn", "4i", 0.4667, 0, 0.8504], ["Ge", "4i", 0.2453, 0, 0.7384]], "relaxed_in": "r²SCAN", "starting_structure": "a calculated one from the Alexandria database"}, "values": {"unscreened_plasma_energy_of_free_electrons_eV": 3.07, "least_unscreened_plasma_energy_over_polarisations_eV": 2.36, "polarisation_of_plasmon_and_onset": "in the direction in which the crystal conducts best", "lowest_plasmon_eV": 12.35, "interband_onset_eV": null, "reflectance_percent": {"450 nm": 47, "550 nm": 49, "633 nm": 48, "650 nm": 48}, "permittivity_at_633_nm": {"ε1": 1.8, "ε2": 16}, "interband_ε2": {"0.5 eV": 43, "0.75 eV": 27, "1 eV": 20, "1.25 eV": 15, "1.5 eV": 18, "2 eV": 16, "3 eV": 11, "5 eV": 4.9}, "colour_CIELAB": {"L*": 76, "a*": -2, "b*": 2, "C*": 3}, "sunlight_absorbed_by_an_opaque_piece_percent": 49, "daylight_through_a_10_nm_film_percent": 28, "width_of_hyperbolic_range_eV": 0.0, "absorption_of_a_small_sphere_in_water_um2_per_um3": {"400 to 700 nm": 17, "700 to 1350 nm": 7.0}, "mean_interband_ε2_from_800_to_2500_nm": 23}, "ground_state": {"method": "r²SCAN", "program": "dft", "energy_above_hull_meV_per_atom": 92, "magnetic_order": "none"}, "notes_on_the_results": {"notes": ["The free electrons' plasma energy is 3.07 eV (3.7 along b, 3.1 along a and 2.4 perpendicular to the ab plane). The plasmon is given for light polarised in the direction in which the crystal conducts best. That polarisation's ε₁ first rises through zero at 0.97 eV, but with an ε₂ of 14 that is too damped to count as a plasmon. The lowest zero that is sharp, or has little loss, is the plasmon at 12.35 eV.", "For light polarised in the direction in which the crystal conducts best, the ε₂ of the transitions between bands is already over 1 at 0.3 eV, the lowest energy that is looked at, so no onset is given. A clear window, in which it stays under 1 just above the plasmon, is looked for only where the plasmon lies under 5 eV.", "At 633 nm, by axis, ε is −4.1 + 20i at 32° from a, 4.0 + 13i at 14° from c and 5.5 + 15i along b. Depending on the polarisation, the reflectance runs from 43 to 58%, a contrast of 15 points.", "The absorption of a small sphere of it in water has no strong, clear peak between 0.5 and 5 eV, but rises to 101 μm² per μm³ by 5 eV. The sphere's plasmon needs ε₁ near −3.5 and a small ε₂.", "From 1.68 eV to 3.31 eV, ε₁ is negative for one polarisation and positive for another, and that is the widest of several such stretches. But to count as hyperbolic it has to be larger in size than ε₂ in both, and no such range is 0.05 eV wide. Within that stretch it comes nearest at 3.00 eV, where ε is −6.5 + 12i at 6° from a and 5.5 + 11i along b."]}, "run_times": {"this_property": ["r²SCAN single point with independent-particle optics (10 atoms, 240 k-points, 120-point k-mesh for the optics, 145 bands, k·p interpolation between the k-points): 3.9 min on 4 vCPUs (Intel Xeon)."]}}